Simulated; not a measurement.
{"formula": "Ag2MgSiSe3S", "space_group": "Cm", "property": "point defect", "of": {"defect": "Al on Si's site"}, "method": {"name": "r²SCAN supercell at one k-point, searched from several starting structures in PBEsol, corrected for its size, and set against HSE06's band edges", "program": "VASP 6.6.1, with our DFT code for the band edges and the permittivity, and pydefect 0.10.1 for the correction", "known_error": "Twenty-four acceptors' levels were 0.26 eV from measured ones on average, and mostly too deep; formation energies were 0.5 eV off for Schottky and Frenkel pairs, nearly all in halides, and a like calculation of neutral oxygen vacancies was 0.8 eV off."}, "notes": ["Charges from +1 to −1 were calculated, in a supercell of 48 atoms whose images lie 10.8 Å apart. There, at one mean-value k-point, away from Γ, VASP relaxed eleven defect structures with PBEsol, and then, with r²SCAN, the best at each charge that the defect held. A relaxation stops, often at its first step in the second functional, once it is predicted to gain under 4 meV more in the first or 8 meV in the second, and that gain is counted. One that runs out of steps may have up to 50 meV left. The size correction (after Kumagai and Oba) uses a static permittivity of 8.3 to 8.6 by axis.", "Only the nearest neighbours are listed, so longer bonds may be left out.", "The remaining notes are on the crystal's structure and ground state.", "r²SCAN puts Cu's and Ag's filled d levels too high, so such a compound's gap is typically 0.6 to 1.1 eV too narrow, and can close."], "caution": "Some of these results are doubtful; see the notes after them.", "structure": {"cell": {"a": 7.998, "b": 8.095, "c": 7.183, "beta": 123.52}, "sites": [["Ag", "4b", 0, 0.2327, 0], ["Mg", "2a", 0.4898, 0, 0.482], ["Si", "2a", 1.0006, 0, 0.4858], ["Se", "2a", 0.6573, 0, 0.2548], ["Se", "4b", 0.1082, 0.2273, 0.7121], ["S", "2a", 0.1167, 0, 0.2787]], "relaxed_in": "r²SCAN", "starting_structure": "a calculated one from the Open Quantum Materials Database"}, "values": {"host_band_gap_eV": 1.9, "stable_charges": [0, -1], "transition_levels": [{"charges": "0/-1", "above_valence_band_eV": 0.16, "below_conduction_band_eV": 1.74, "kind": "shallow acceptor"}], "formation_energy_with_fermi_level_at_valence_band_top_eV": {"0": 0.78, "-1": 0.94}, "formation_energy_with_fermi_level_in_mid_gap_eV": -0.01, "growth_for_these_energies": {"favours_the_defect": "most", "chemical_potentials_from_elements_at_0_K_eV": {"Al": -2.69, "Si": -1.58}, "in_equilibrium_with": ["the phases into which the crystal would decompose, in its place", "elemental Se", "solid Ag₈SiSe₆ from Alexandria", "solid SiSe₂ (structure by analogy)", "solid AgAlSe₂ from the Materials Project"]}}, "ground_state": {"method": "r²SCAN", "program": "our DFT code", "energy_above_hull_meV_per_atom": 54, "magnetic_order": "none"}, "notes_on_the_results": {"notes": ["Aligned by the mean electrostatic potential, HSE06's valence-band top lies 0.41 eV below r²SCAN's, and its conduction-band bottom 0.16 eV above r²SCAN's, whose gap is 1.34 eV with the supercell's settings. Unless it is said below, a deep level stays put while those edges move, so its depth changes by that edge's shift.", "The level (0/−1) is shallow: no deeper state of its hole was found by a search that began in PBEsol, and a hydrogen-like model with a calculated band mass of 0.86 free-electron masses binds it by roughly 0.16 eV.", "At a charge of −1, it has 1 S at 2.25 Å and 3 Se at 2.38 Å, where Si had 1 S at 2.15 Å and 3 Se at 2.29 Å.", "These energies put the crystal 54 meV per atom above its competing phases of other formulas, so it is taken as level with them, which narrows the chemical potentials' range or fixes them.", "These numbers aren't settled, and are only for information. With the Fermi level at the valence-band top, the formation energy came out at 2.50 eV at a charge of +1.", "With the Fermi level less than 0.97 eV below the conduction-band bottom its energy is below zero, so it would form until it had pushed the Fermi level back. No growth is in equilibrium with so unstable a crystal. Its own atoms' chemical potentials are on average 0.05 eV higher than those that are used, and one element's may be many times that, which would shift the formation energies, but not the levels."]}, "run_times": {"this_property": ["Our DFT code, r²SCAN single point (8 atoms, 60 k-points): 12 s on 4 vCPUs (AMD EPYC).", "Our DFT code, HSE06 single point with band energies (8 atoms, 75 k-points, bands at 1 k-point): 1.7 min on 16 vCPUs (AMD EPYC).", "Our DFT code, r²SCAN single point with band energies (8 atoms, 100 k-points, bands at 4 k-points): 18 s on 4 vCPUs (AMD EPYC).", "Our DFT code, r²SCAN DFPT Γ-point phonons, permittivity and Born charges with their ground state (8 atoms, 128 k-points, further k-points of its own for the field's response): 88 s on 16 vCPUs (AMD EPYC).", "pydefect, finite-size charge corrections, 11 runs: 2 to 3 s each on 4 vCPUs, summing to 28 s.", "Its runs, timed or not, include those on the perfect crystal, and any on an element, but not those behind its hull of competing phases."]}}